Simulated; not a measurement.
{"material": "amorphous Al₂Sn₂O₇ on monolayer WSe₂", "family": "amorphous insulators on monolayer channels", "design": {"channel": "WSe2", "host": "Sn", "guest": "Al", "share": 0.5, "nitrogen": 0}, "what": "one periodic stack of amorphous Al₂Sn₂O₇ and monolayer WSe₂, with two interfaces", "formula": "Al24Sn24W12H8O88Se24", "method": "A stack is periodic, with one perfect trigonal prismatic sheet of 12 formula units between the two faces of a film of the insulator. The film was melted and quenched alone by the learned potential PET-MAD, with every mass set to 25 u, and four hydrogens on each face, which extra anions balance (two H₂O in an oxide). Restraints kept it within 21 Å, the anions apart, and each hydrogen on an anion near its face. That potential, with D3's dispersion, laid the sheet on the film and set the stack's height. Then r²SCAN+rVV10 relaxed its atoms for up to about eight steps at Γ, and r²SCAN at one other k-point lined up the sheet and the film's middle by the potentials at their atoms. The insulator's edges are medians over 6 cells of the glass alone, which PET-MAD quenched and r²SCAN relaxed. They are from PBE0 with 1/ε∞ of exact exchange, in one snapshot of PET-MAD's zero-point and 300 K vibrations. The sheet is cut from the 2H crystal, as r²SCAN+rVV10 relaxes that. Its edges are the free sheet's in HSE06, each moved as spin–orbit coupling moves r²SCAN's. The code is our DFT code, but for the crystal, the spin–orbit shifts and the glass's ε∞, which are VASP's.", "check_against_measurements": {"summary": "This method failed its check, against 20 barriers for holes by photoemission on MoS₂ and WS₂ of one or more layers. A change of insulator was 1.31 eV off (root mean square), where 0.5 was allowed and predicting no change gives 1.28. The values were 1.0 eV off, and the worst, one each of TiO₂ and ZnO, 2.5 eV. Three changes of channel on silica were 0.95 eV off, against 0.57. Six conduction edges by internal photoemission were from 0.4 eV too low to 1.4 eV too high. These figures are from before hydrogen was tethered to the anions in the melt. The channel's gap, which the barrier for electrons subtracts, is unchecked, as are the density, the permittivity and the bonds.", "properties": {}}, "caveats": ["The barriers rest on the dipoles of the film's faces, which the potential and the assumed amount of hydrogen set, and the standard errors leave that out. The potential feels no long-range field, and nothing keeps a film unpolarised. So a stack's barriers are for the film's middle, between faces whose own can differ by 2 eV. An insulator that is grown on a sheet may meet it quite differently, and its screening of the sheet's gap isn't included.", "A stack has a gap if r²SCAN gives it over 0.3 eV at its one k-point. The others are averaged in, and the mean is unsound if they are the majority.", "By our own rule, a cell is partly crystallised if its cations' strongest Bragg peak is over half a perfect crystal's. Glassy ones have 0.15 to 0.4 of it, and some lie between.", "The hybrid's gaps of these glasses can miss those of real films by about 2 eV either way. Silica's is 9.9 eV against a measured 8.9 (Afanas'ev and Stesmans, 2000).", "The quick quench leaves defects in some films, such as molecules of water, or silicon with under four anions."], "this_stack": {"electron_barrier_ev": -1.214, "hole_barrier_ev": 3.79, "r2scan_gap_at_one_k_point_ev": 0.752}, "mean_of_all_stacks": {"electron_barrier_ev": -1.092, "hole_barrier_ev": 3.667, "percent_with_a_gap": 81.25}, "partly_crystallised": false, "strongest_bragg_peak_of_the_cations": 0.301, "closest_pair_across_without_hydrogen": {"atoms": "Se–O", "angstrom": 2.88}, "hydrogens_on_no_anion": 0, "quench_ps": 15.3, "structure_from_learned_potential": {"lattice_angstrom": [[11.424, 0.0, 0.0], [-5.712, 9.894, 0.0], [0.0, 0.0, 26.264]], "sites_fractional": [["W", 0.1495, 0.6604, 0.0543], ["Se", 0.8162, 0.3274, 0.9908], ["Se", 0.8148, 0.3249, 0.1166], ["W", 0.3166, 0.9936, 0.0539], ["Se", 0.983, 0.6596, 0.9906], ["Se", 0.9837, 0.6618, 0.1172], ["W", 0.1493, 0.1598, 0.0538], ["Se", 0.8157, 0.8268, 0.9906], ["Se", 0.8177, 0.8283, 0.1178], ["W", 0.3165, 0.4942, 0.0538], ["Se", 0.9822, 0.1596, 0.9909], ["Se", 0.9826, 0.1601, 0.1169], ["W", 0.4838, 0.8274, 0.0543], ["Se", 0.1488, 0.4931, 0.9911], ["Se", 0.1493, 0.493, 0.1172], ["W", 0.4827, 0.3263, 0.0541], ["Se", 0.15, 0.9938, 0.9904], ["Se", 0.1498, 0.9937, 0.117], ["W", 0.6499, 0.6623, 0.0549], ["Se", 0.3165, 0.3271, 0.9906], ["Se", 0.3163, 0.3272, 0.1167], ["W", 0.815, 0.993, 0.054], ["Se", 0.4836, 0.6606, 0.991], ["Se", 0.4819, 0.6601, 0.1178], ["W", 0.6485, 0.1587, 0.0534], ["Se", 0.3167, 0.8263, 0.9908], ["Se", 0.3165, 0.8273, 0.1176], ["W", 0.8175, 0.4946, 0.0546], ["Se", 0.4831, 0.1607, 0.9903], ["Se", 0.483, 0.1599, 0.1172], ["W", 0.983, 0.8271, 0.0538], ["Se", 0.6503, 0.4959, 0.9927], ["Se", 0.6497, 0.4934, 0.1177], ["W", 0.9824, 0.3264, 0.054], ["Se", 0.6494, 0.9931, 0.9902], ["Se", 0.6495, 0.9941, 0.1174], ["O", 0.632, 0.7559, 0.7502], ["O", 0.6059, 0.2045, 0.8027], ["O", 0.1842, 0.4258, 0.3577], ["O", 0.5626, 0.6595, 0.6451], ["O", 0.524, 0.9207, 0.2523], ["O", 0.088, 0.9248, 0.6864], ["O", 0.0843, 0.5749, 0.8639], ["O", 0.7503, 0.0357, 0.5664], ["Al", 0.007, 0.8576, 0.6271], ["O", 0.3508, 0.8627, 0.6187], ["Al", 0.2918, 0.1017, 0.5661], ["Sn", 0.0354, 0.1311, 0.2724], ["Sn", 0.2736, 0.0379, 0.3498], ["Sn", 0.954, 0.3039, 0.3422], ["O", 0.1498, 0.2828, 0.4409], ["O", 0.4076, 0.4823, 0.7433], ["O", 0.2759, 0.8859, 0.301], ["Sn", 0.2559, 0.5894, 0.8372], ["O", 0.2106, 0.1783, 0.3319], ["Sn", 0.282, 0.9705, 0.6619], ["O", 0.0812, 0.9117, 0.3747], ["O", 0.5612, 0.3314, 0.701], ["Sn", 0.6053, 0.4806, 0.397], ["O", 0.7767, 0.4799, 0.3947], ["O", 0.8731, 0.292, 0.5053], ["Al", 0.0423, 0.3544, 0.4638], ["Sn", 0.9307, 0.2168, 0.5618], ["Sn", 0.1002, 0.0202, 0.7538], ["Al", 0.147, 0.6785, 0.4434], ["O", 0.5211, 0.2889, 0.5158], ["O", 0.0282, 0.502, 0.3241], ["Sn", 0.823, 0.3972, 0.4535], ["Al", 0.5524, 0.696, 0.3493], ["O", 0.3546, 0.9934, 0.4136], ["O", 0.7136, 0.158, 0.8865], ["Al", 0.3291, 0.3097, 0.7633], ["O", 0.7041, 0.8697, 0.4909], ["O", 0.427, 0.3062, 0.4184], ["O", 0.633, 0.2315, 0.4239], ["O", 0.8747, 0.8813, 0.4232], ["O", 0.9154, 0.692, 0.599], ["Al", 0.6188, 0.9431, 0.521], ["Al", 0.1842, 0.7892, 0.7616], ["O", 0.016, 0.6535, 0.7704], ["O", 0.6215, 0.5865, 0.4621], ["O", 0.6287, 0.3579, 0.8899], ["O", 0.4032, 0.7056, 0.7092], ["O", 0.8044, 0.6491, 0.6978], ["O", 0.6164, 0.9661, 0.7812], ["O", 0.4256, 0.0077, 0.7123], ["Sn", 0.4611, 0.1383, 0.4664], ["Al", 0.5998, 0.1625, 0.3599], ["O", 0.1758, 0.2119, 0.7974], ["O", 0.6737, 0.6908, 0.5601], ["Al", 0.374, 0.8012, 0.2794], ["O", 0.9785, 0.935, 0.2803], ["O", 0.5424, 0.9953, 0.476], ["O", 0.6151, 0.4529, 0.6052], ["O", 0.4544, 0.6753, 0.8179], ["O", 0.0566, 0.2813, 0.6202], ["O", 0.1994, 0.9396, 0.7836], ["O", 0.044, 0.7433, 0.4579], ["O", 0.0357, 0.2862, 0.8808], ["Sn", 0.3081, 0.8227, 0.5445], ["O", 0.3146, 0.5891, 0.625], ["Al", 0.4721, 0.7999, 0.7682], ["O", 0.2469, 0.2221, 0.5489], ["O", 0.965, 0.4966, 0.2107], ["O", 0.2955, 0.4882, 0.8889], ["O", 0.8647, 0.2705, 0.7905], ["O", 0.2232, 0.6392, 0.2662], ["Al", 0.4108, 0.5588, 0.6806], ["O", 0.8319, 0.0641, 0.2378], ["O", 0.9189, 0.1047, 0.3358], ["Sn", 0.2843, 0.3347, 0.3814], ["O", 0.3603, 0.3919, 0.6488], ["O", 0.6967, 0.8469, 0.3178], ["O", 0.4647, 0.5044, 0.3561], ["O", 0.9773, 0.0915, 0.5226], ["O", 0.6503, 0.5623, 0.8099], ["O", 0.9075, 0.8474, 0.7854], ["O", 0.4239, 0.5057, 0.5494], ["Al", 0.0359, 0.893, 0.4474], ["O", 0.9442, 0.8314, 0.513], ["Sn", 0.6874, 0.0095, 0.296], ["Sn", 0.7819, 0.9279, 0.7748], ["O", 0.7045, 0.6837, 0.3724], ["O", 0.3058, 0.7635, 0.7939], ["Al", 0.0635, 0.4899, 0.2584], ["O", 0.7917, 0.4662, 0.7995], ["Al", 0.9641, 0.6861, 0.5285], ["Al", 0.4797, 0.3285, 0.6455], ["Sn", 0.7334, 0.6499, 0.6313], ["Al", 0.6947, 0.7633, 0.4394], ["O", 0.5472, 0.762, 0.4116], ["Sn", 0.0114, 0.2259, 0.8078], ["Sn", 0.4388, 0.8604, 0.4155], ["O", 0.8072, 0.5218, 0.5098], ["O", 0.8679, 0.8843, 0.6211], ["O", 0.201, 0.7691, 0.6948], ["Sn", 0.6041, 0.4873, 0.5287], ["Sn", 0.9671, 0.4728, 0.8057], ["O", 0.3085, 0.7555, 0.4742], ["Al", 0.5, 0.6649, 0.5814], ["O", 0.4098, 0.7033, 0.3244], ["Sn", 0.888, 0.8844, 0.3472], ["O", 0.4858, 0.8013, 0.5539], ["O", 0.4646, 0.169, 0.3321], ["Sn", 0.8327, 0.6486, 0.7699], ["O", 0.1693, 0.0546, 0.4657], ["O", 0.1612, 0.1762, 0.2151], ["O", 0.2407, 0.712, 0.385], ["O", 0.1166, 0.6915, 0.5479], ["O", 0.1273, 0.4415, 0.786], ["O", 0.355, 0.0181, 0.5273], ["Al", 0.3057, 0.7235, 0.6612], ["Al", 0.7073, 0.1268, 0.8205], ["O", 0.1194, 0.3589, 0.5251], ["Al", 0.6212, 0.3751, 0.8245], ["Al", 0.1411, 0.1757, 0.4933], ["Sn", 0.8376, 0.9016, 0.5467], ["Al", 0.2214, 0.5909, 0.3381], ["O", 0.9061, 0.2851, 0.4143], ["Sn", 0.2435, 0.3832, 0.5867], ["O", 0.0412, 0.5078, 0.4536], ["Sn", 0.4762, 0.1762, 0.7477], ["O", 0.2895, 0.1676, 0.7228], ["O", 0.9574, 0.0788, 0.7434], ["O", 0.4534, 0.3036, 0.7997], ["Al", 0.5364, 0.6037, 0.7847], ["O", 0.3891, 0.1588, 0.6225], ["O", 0.0375, 0.3185, 0.2691], ["O", 0.8345, 0.0549, 0.8327], ["O", 0.7466, 0.2065, 0.3189], ["O", 0.5605, 0.9886, 0.3599], ["O", 0.1635, 0.9516, 0.5959], ["H", 0.1824, 0.8144, 0.3015], ["H", 0.8728, 0.4253, 0.2103], ["H", 0.8029, 0.9866, 0.2158], ["H", 0.2104, 0.273, 0.2113], ["H", 0.2063, 0.4106, 0.8961], ["H", 0.6758, 0.2148, 0.8948], ["H", 0.6569, 0.4386, 0.9093], ["H", 0.9446, 0.2452, 0.8944]]}, "structure_after_r2scan": {"lattice_angstrom": [[11.424, 0.0, 0.0], [-5.712, 9.894, 0.0], [0.0, 0.0, 26.264]], "sites_fractional": [["W", 0.136, 0.6591, 0.0513], ["Se", 0.8039, 0.3271, 0.9881], ["Se", 0.8023, 0.3252, 0.114], ["W", 0.3031, 0.993, 0.0513], ["Se", 0.9699, 0.6595, 0.9873], ["Se", 0.9705, 0.6611, 0.1149], ["W", 0.136, 0.1589, 0.0508], ["Se", 0.8026, 0.8265, 0.9877], ["Se", 0.8042, 0.8277, 0.115], ["W", 0.3033, 0.4936, 0.0508], ["Se", 0.9694, 0.1595, 0.9872], ["Se", 0.9705, 0.1596, 0.1145], ["W", 0.4699, 0.8264, 0.0515], ["Se", 0.1364, 0.4931, 0.9873], ["Se", 0.1373, 0.4928, 0.1148], ["W", 0.4703, 0.3257, 0.051], ["Se", 0.1367, 0.9926, 0.9872], ["Se", 0.1362, 0.9929, 0.1146], ["W", 0.6362, 0.6609, 0.0519], ["Se", 0.3036, 0.3262, 0.9872], ["Se", 0.3034, 0.3265, 0.1136], ["W", 0.8028, 0.9936, 0.051], ["Se", 0.4703, 0.6607, 0.9876], ["Se", 0.4687, 0.6596, 0.1151], ["W", 0.6352, 0.1585, 0.0509], ["Se", 0.303, 0.826, 0.9877], ["Se", 0.3026, 0.8261, 0.115], ["W", 0.8038, 0.4945, 0.0516], ["Se", 0.4689, 0.1588, 0.9873], ["Se", 0.4696, 0.1593, 0.1149], ["W", 0.9702, 0.8264, 0.051], ["Se", 0.6361, 0.4954, 0.9888], ["Se", 0.6363, 0.4931, 0.1151], ["W", 0.9709, 0.3264, 0.0512], ["Se", 0.6357, 0.9924, 0.9873], ["Se", 0.6364, 0.9933, 0.1149], ["O", 0.6364, 0.7614, 0.7477], ["O", 0.6119, 0.2237, 0.7981], ["O", 0.1865, 0.4192, 0.3594], ["O", 0.5647, 0.6532, 0.6475], ["O", 0.5203, 0.9161, 0.2541], ["O", 0.0986, 0.9378, 0.688], ["O", 0.1274, 0.5965, 0.8641], ["O", 0.7554, 0.0335, 0.5683], ["Al", 0.0116, 0.8598, 0.6305], ["O", 0.3597, 0.8667, 0.6197], ["Al", 0.2937, 0.1014, 0.5689], ["Sn", 0.0237, 0.1274, 0.2658], ["Sn", 0.2817, 0.0376, 0.3518], ["Sn", 0.9615, 0.3, 0.3444], ["O", 0.1571, 0.2838, 0.4446], ["O", 0.4065, 0.4848, 0.7466], ["O", 0.2778, 0.8842, 0.3032], ["Sn", 0.2719, 0.5885, 0.8279], ["O", 0.2218, 0.1751, 0.337], ["Sn", 0.2864, 0.9694, 0.6633], ["O", 0.0841, 0.9089, 0.3748], ["O", 0.5642, 0.3442, 0.7024], ["Sn", 0.6102, 0.4805, 0.3993], ["O", 0.7783, 0.4744, 0.3979], ["O", 0.874, 0.2873, 0.5078], ["Al", 0.0462, 0.3519, 0.4659], ["Sn", 0.9339, 0.215, 0.5644], ["Sn", 0.1034, 0.0247, 0.7576], ["Al", 0.1494, 0.6744, 0.444], ["O", 0.5327, 0.2923, 0.5182], ["O", 0.03, 0.4968, 0.3273], ["Sn", 0.8263, 0.3936, 0.4566], ["Al", 0.5548, 0.6932, 0.3512], ["O", 0.3571, 0.9913, 0.4165], ["O", 0.7138, 0.165, 0.8779], ["Al", 0.3184, 0.3252, 0.786], ["O", 0.7103, 0.8683, 0.4922], ["O", 0.4339, 0.3032, 0.423], ["O", 0.6393, 0.2253, 0.4281], ["O", 0.8786, 0.881, 0.4232], ["O", 0.9205, 0.6945, 0.6013], ["Al", 0.6246, 0.9411, 0.5225], ["Al", 0.1858, 0.7852, 0.7619], ["O", 0.0219, 0.6426, 0.7724], ["O", 0.6285, 0.5868, 0.4643], ["O", 0.6178, 0.3565, 0.8952], ["O", 0.4069, 0.7054, 0.7074], ["O", 0.8213, 0.6603, 0.701], ["O", 0.6225, 0.9746, 0.7751], ["O", 0.4254, 0.0258, 0.7156], ["Sn", 0.4625, 0.1431, 0.4675], ["Al", 0.608, 0.1616, 0.3637], ["O", 0.1514, 0.1915, 0.8099], ["O", 0.6794, 0.6916, 0.5632], ["Al", 0.3708, 0.7941, 0.2805], ["O", 0.9796, 0.9367, 0.2788], ["O", 0.5411, 0.989, 0.4793], ["O", 0.6223, 0.4541, 0.607], ["O", 0.4722, 0.6899, 0.8178], ["O", 0.0616, 0.2778, 0.6217], ["O", 0.1957, 0.933, 0.784], ["O", 0.0489, 0.7413, 0.4592], ["O", 0.9842, 0.3209, 0.8686], ["Sn", 0.3166, 0.827, 0.5451], ["O", 0.3172, 0.5878, 0.6244], ["Al", 0.4829, 0.807, 0.7647], ["O", 0.2508, 0.2215, 0.5493], ["O", 0.9588, 0.4992, 0.2144], ["O", 0.3193, 0.4359, 0.8443], ["O", 0.8588, 0.2747, 0.7801], ["O", 0.2205, 0.6344, 0.2689], ["Al", 0.4106, 0.5533, 0.6826], ["O", 0.8223, 0.0621, 0.2391], ["O", 0.9344, 0.1054, 0.3364], ["Sn", 0.289, 0.33, 0.3842], ["O", 0.3615, 0.3913, 0.6488], ["O", 0.7017, 0.8496, 0.3217], ["O", 0.465, 0.4993, 0.3602], ["O", 0.9822, 0.091, 0.5246], ["O", 0.6573, 0.5604, 0.8045], ["O", 0.9103, 0.848, 0.787], ["O", 0.43, 0.5054, 0.5504], ["Al", 0.0376, 0.8883, 0.4473], ["O", 0.947, 0.8293, 0.5134], ["Sn", 0.68, 0.0028, 0.2979], ["Sn", 0.7871, 0.9298, 0.7736], ["O", 0.704, 0.6797, 0.3743], ["O", 0.3163, 0.766, 0.7885], ["Al", 0.0576, 0.4878, 0.2599], ["O", 0.813, 0.4871, 0.8226], ["Al", 0.9713, 0.6877, 0.5307], ["Al", 0.4828, 0.3326, 0.6465], ["Sn", 0.7391, 0.6496, 0.6351], ["Al", 0.699, 0.7624, 0.4398], ["O", 0.5485, 0.7592, 0.4135], ["Sn", 0.0001, 0.2275, 0.8015], ["Sn", 0.4409, 0.8575, 0.4184], ["O", 0.8144, 0.523, 0.5123], ["O", 0.8723, 0.8856, 0.6233], ["O", 0.2038, 0.7703, 0.694], ["Sn", 0.6121, 0.49, 0.531], ["Sn", 0.9736, 0.4662, 0.8181], ["O", 0.309, 0.7504, 0.4763], ["Al", 0.5039, 0.6631, 0.5837], ["O", 0.4125, 0.6974, 0.3247], ["Sn", 0.9012, 0.8987, 0.3476], ["O", 0.4913, 0.7998, 0.5556], ["O", 0.4742, 0.169, 0.3358], ["Sn", 0.8477, 0.6488, 0.7741], ["O", 0.1708, 0.0502, 0.4654], ["O", 0.1666, 0.1762, 0.2162], ["O", 0.2458, 0.7071, 0.3866], ["O", 0.1246, 0.6969, 0.5513], ["O", 0.1252, 0.44, 0.7823], ["O", 0.3593, 0.0223, 0.5289], ["Al", 0.307, 0.7215, 0.6603], ["Al", 0.7045, 0.1362, 0.8115], ["O", 0.1205, 0.3635, 0.5281], ["Al", 0.6272, 0.3824, 0.8296], ["Al", 0.1438, 0.1694, 0.4942], ["Sn", 0.8423, 0.8992, 0.5487], ["Al", 0.2231, 0.5847, 0.3391], ["O", 0.9118, 0.2804, 0.4165], ["Sn", 0.2471, 0.3844, 0.587], ["O", 0.0433, 0.5046, 0.4558], ["Sn", 0.4662, 0.1948, 0.75], ["O", 0.2847, 0.1922, 0.7357], ["O", 0.9581, 0.0781, 0.7399], ["O", 0.4541, 0.3102, 0.8088], ["Al", 0.5454, 0.609, 0.7834], ["O", 0.3901, 0.1611, 0.6253], ["O", 0.0343, 0.3161, 0.2695], ["O", 0.8358, 0.0589, 0.8301], ["O", 0.7519, 0.1993, 0.3228], ["O", 0.5617, 0.9855, 0.3632], ["O", 0.1667, 0.95, 0.5974], ["H", 0.1825, 0.8168, 0.3027], ["H", 0.8793, 0.4208, 0.2019], ["H", 0.7871, 0.0014, 0.2102], ["H", 0.2107, 0.2717, 0.2086], ["H", 0.2654, 0.3716, 0.8708], ["H", 0.6662, 0.211, 0.8894], ["H", 0.7, 0.4201, 0.9121], ["H", 0.8908, 0.2581, 0.8815]]}, "definitions": "The barrier for holes is the channel's valence edge less the insulator's, and that for electrons is the insulator's conduction edge less the channel's. By our own rule, the glass's valence edge passes over one filled level for every 20 anions, which in oxides usually puts it 0.2 to 0.7 eV under the highest, and with nitrogen can put it further. Its conduction edge passes over up to as many empty levels that are spread over fewer than ten atoms.", "run_times": ["r²SCAN and HSE06 on the channel in our DFT code, 2 runs (3 to 12 atoms): 24 to 45 s each on 16 vCPUs (AMD EPYC, Intel Xeon).", "melt, quench and vibrations of the glass with PET-MAD, 6 runs (121 atoms): 2,527 to 3,013 s each on 4 vCPUs (AMD EPYC).", "r²SCAN relaxation of the glass in our DFT code, 6 runs (121 atoms): 102 to 208 s each on 16 vCPUs (AMD EPYC, Intel Xeon).", "levels of the glass in our DFT code, once with HSE06 and twice with dielectric-dependent PBE0, 6 runs (121 atoms): 276 to 430 s each on 16 vCPUs (AMD EPYC, Intel Xeon).", "melt and quench of the film with PET-MAD, 16 runs (144 atoms): 839 to 2,381 s each on 4 vCPUs (AMD EPYC, Intel Xeon).", "relaxation of the sheet on the film with PET-MAD and D3, 16 runs (180 atoms): 289 to 838 s each on 4 vCPUs (AMD EPYC, Intel Xeon).", "r²SCAN+rVV10 relaxation of the stack in our DFT code, 16 runs (180 atoms): 81 to 252 s each on 16 vCPUs (AMD EPYC, Intel Xeon)."]}